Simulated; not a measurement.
{"formula": "Y2Mo4O15", "space_group": "P2_1/c", "property": "relaxed structure and ground state", "method": {"name": "PBE", "program": "dft", "in_general": "The crystal is relaxed with density functional theory in a plane-wave PAW code, using PBE, a GGA functional, with spin. DFT starts from a learned potential's guess (PET-MAD or PET-OMat) where that lies near the starting structure, and from the starting structure too where the guess goes far. A few collinear magnetic orders are tried wherever a moment survives, and the relaxation keeps the starting symmetry unless such an order lowers it. All this is at 0 K, for perfectly ordered crystals, without zero-point energy, spin–orbit coupling, a Hubbard U or long-range dispersion forces."}, "structure": {"cell": {"a": 7.016, "b": 9.656, "c": 10.73, "beta": 104.6}, "sites": [["Y", "4e", 0.2939, 0.0236, 0.7251], ["Mo", "4e", 0.1206, 0.0908, 0.1556], ["Mo", "4e", 0.4243, 0.7427, 0.9918], ["O", "2a", 0, 0, 0], ["O", "4e", 0.0371, 0.0257, 0.2855], ["O", "4e", 0.1163, 0.228, 0.6501], ["O", "4e", 0.2707, 0.6381, 0.3841], ["O", "4e", 0.2855, 0.6509, 0.0821], ["O", "4e", 0.3698, 0.0464, 0.1872], ["O", "4e", 0.3855, 0.166, 0.8986], ["O", "4e", 0.4675, 0.1271, 0.5976]], "relaxed_in": "PBE", "starting_structure": "a measured one from the Crystallography Open Database", "before_relaxation": {"space_group": "P2_1/c", "cell": {"a": 6.819, "b": 9.591, "c": 10.53, "beta": 105.59}, "sites": [["Y", "4e", 0.2874, 0.023, 0.7232], ["Mo", "4e", 0.1211, 0.0951, 0.1561], ["Mo", "4e", 0.4183, 0.7432, 0.9887], ["O", "2a", 0, 0, 0], ["O", "4e", 0.0547, 0.028, 0.2933], ["O", "4e", 0.1112, 0.2242, 0.6464], ["O", "4e", 0.2545, 0.6345, 0.3824], ["O", "4e", 0.2776, 0.6528, 0.0796], ["O", "4e", 0.3781, 0.0569, 0.1832], ["O", "4e", 0.3824, 0.1682, 0.8995], ["O", "4e", 0.4782, 0.127, 0.6028]]}}, "values": {"volume_Å3_per_atom": 16.75, "density_g_per_cm3": 3.78, "formation_energy_eV_per_atom": -2.456, "band_gap_eV": 3.34, "least_direct_gap_eV": 3.41, "magnetic_order": "none"}, "measured": ["Measured at an unlisted temperature: a = 6.819 Å, b = 9.591 Å, c = 10.530 Å and β = 105.59° (Laufer et al., New Journal of Chemistry, 2013; COD 7054112). The relaxed volume is 6.0% larger. In the measured cell, the relaxed fractional coordinates put every atom within 0.13 Å of its measured place."], "notes_on_the_results": {"notes": ["Relaxed Y₂Mo₄O₁₅: space group P2_1/c, 42 atoms in the primitive cell, 16.75 Å³ per atom, 3.78 g/cm³", "Neighbours: Y has 7 O at 2.27 to 2.41 Å. Mo1 and Mo2 have 4 O at 1.75 to 1.89 Å [MoO₄ tetrahedron, angles 105 to 116°]. O1 has 2 Mo at 1.89 Å (180° apart). O2, O3, O4, O5, O6, O7 and O8 have 1 Mo at 1.75 to 1.79 Å and 1 Y at 2.27 to 2.41 Å. The shortest Y–Mo distance is 3.63 Å and Mo–Mo 3.77 Å.", "Formation energy: −2.456 eV per atom, from hcp Y (space group P6_3/mmc), bcc Mo (space group Im-3m) and O₂ molecules.", "Magnetism: no moments survive from a start with parallel spins.", "Band gap (PBE): 3.34 eV, indirect, from the zone-boundary point k = (0.5, 0, 0) to Γ. The least direct gap is 3.41 eV, at Γ. Here k is in the reciprocal axes of the conventional cell."]}, "run_times": {"this_calculation": ["The learned potential PET-MAD, first guess at the structure, which DFT may not use (42 atoms): 17 s on 4 vCPUs (AMD EPYC).", "PBE single point, 2 runs (42 atoms): 12 s (60 k-points) and 31 s (20 k-points, spin-polarised) on 16 vCPUs.", "PBE relaxation (42 atoms, 20 k-points, 7 steps): 17 s on 16 vCPUs (AMD EPYC).", "PBE single point with band energies, 2 runs (42 atoms, 16 k-points): 14 s (bands at 21 k-points) and 18 s (bands at 63 k-points) on 16 vCPUs (AMD EPYC).", "Together these used 26 vCPU-minutes."]}}